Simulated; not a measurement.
{"formula": "Ti4MnIn3", "space_group": "P4/mmm", "property": "magnetocrystalline anisotropy and orbital moments", "method": {"name": "r²SCAN with spin–orbit coupling, in the projected form, by second variation, summed by tetrahedra", "program": "dft", "known_error": "On 20 ferromagnetic metals in our tests, given their measured structures and orders, it had the measured easy direction for 16 and the anisotropy constant within a factor of two for 10, but another order can reverse its sign. r²SCAN has no unique form for spins that can tilt. On 60 random magnets with small cells, in the DFT code but with smearing, older PAW data and coarser k-meshes, the spin–orbit part in its multicollinear form, which we trust less, differed from the projected form's by a median of 21%, and had the other sign for 6. In the projected form, second variation came within 10% of self-consistent runs for 56 of the 58 of those that had both."}, "notes": ["The anisotropy is for 0 K, and includes the dipolar energy. We haven't tested the orbital moments against measurements.", "The remaining notes are on the crystal's structure and ground state.", "r²SCAN can give a metal moments that are too large, or that the real one lacks, and can choose the wrong order."], "caution": "Some of these results are doubtful; see the notes after them.", "structure": {"cell": {"a": 3.017, "c": 15.477}, "sites": [["Ti", "2g", 0, 0, 0.0907], ["Ti", "2g", 0, 0, 0.3635], ["Mn", "1c", 0.5, 0.5, 0], ["In", "1d", 0.5, 0.5, 0.5], ["In", "2h", 0.5, 0.5, 0.2303]], "relaxed_in": "r²SCAN", "starting_structure": "a calculated one from the Alexandria database"}, "values": {"anisotropy_constant_MJ_per_m3": 0.0091, "anisotropy_energy_meV_per_magnetic_atom": 0.0027, "easy_axis": "c", "direction_is_clear_of_the_k_point_error": true, "orbital_moments_μB": {"spins along c": {"Ti1": -0.012, "Ti2": -0.001, "Mn": 0.006}, "spins along a": {"Ti1": -0.012, "Ti2": -0.003, "Mn": 0.009}}}, "ground_state": {"method": "r²SCAN", "program": "dft", "energy_above_hull_meV_per_atom": 49, "magnetic_order": "antiferromagnetic", "kind_of_order_is_decided_in_this_method": false}, "notes_on_the_results": {"notes": ["In the calculated order, spins are opposed in all of the Mn–Ti1 pairs at 2.55 Å and in none of the Ti1–Ti1 pairs at 2.81 Å. An element's sites are numbered as they come in the structure. The real crystal's pattern can be another.", "Spin–orbit coupling is added to the collinear state by second variation. In r²SCAN the spin moments within atomic spheres are Ti1 ±0.48, Ti2 ±0.09, Mn ±0.94 μB. The magnetic atoms are taken to be those of Ti1 and Mn.", "The easy axis is c. Spins at right angles to it, along a, cost 0.0027 meV per magnetic atom more, so K = 0.0091 MJ/m³, to within about 0.0020 from the k-points and how they are summed.", "In meV per magnetic atom, the energy along a less that along c is made of +0.0046 from spin–orbit coupling in second variation with smearing, −0.0012 from removing the smearing and −0.0007 from the dipolar fields between the atoms (without a sample's shape). Half the change in each element's spin–orbit energy is Ti −0.0006, Mn +0.0129, In −0.0076. That splits what two elements cause together equally between them, and would add up to the first part if second order were exact.", "Orbital moments are means over a site's atoms, projected on orthogonalised (Löwdin) atomic orbitals, in second variation, and positive where parallel to the atom's spin.", "The elements' parts nearly cancel, so second variation may be far off a self-consistent result.", "The dipolar part is summed over the spin density of the run without spin–orbit coupling. It leaves out each atom's field on itself, taking an atom to be all the points that lie nearest to it. With touching spheres as the atoms, it would be −0.0005 meV per magnetic atom, in place of −0.0007.", "In its projected form, r²SCAN sees the spin density only along the direction that is being tested, so a tilt of the spins away from that direction has no exchange field.", "The finest k-mesh has 1,296 points. The directions' energies are summed on it by tetrahedra, which have no smearing but converge more slowly with the k-mesh. The density, the spin and orbital moments and the elements' shares have a Gaussian smearing of 0.1 eV. The PAW data and the cutoff, of 528 eV, are the defaults of the DFT code."]}, "run_times": {"this_property": ["r²SCAN single point (16 atoms, 162 k-points, spin-polarised): 18 s on 8 vCPUs (Intel Xeon).", "NumPy and SciPy, dipolar sum over the spin density: 4 s on 8 vCPUs (Intel Xeon).", "r²SCAN single point with force-theorem magnetic anisotropy, continued from the converged state, 2 runs (16 atoms, 162 k-points, spin-polarised): 50 s and 2.8 min (1,296-point k-mesh for the non-self-consistent bands) on 8 vCPUs (Intel Xeon).", "Together these used 32 vCPU-minutes."]}}